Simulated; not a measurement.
{"material": "amorphous Hf₄₀Zr₃₅Ta₂₅ oxide", "family": "amorphous high-κ oxides", "design": {"base": "Ta", "second": "Hf", "second_percent": 40, "third": "Zr", "third_percent": 35, "fourth": null, "fourth_percent": 0, "nitrogen": 0}, "nominal_atomic_percent": {"Hf": 12.8, "O": 68.0, "Ta": 8.0, "Zr": 11.2}, "method": "One cell of this glass, which learned potentials quenched from the melt and DFT then relaxed. One cell's values scatter about the glass's. Springs kept the hot anions from pairing. So fast a quench leaves more disorder than a real glass has, and the composition may really crystallise or unmix. VASP then calculated the cells in r²SCAN+rVV10 at one k-point, without spin. A cell counts as relaxed if no force is over 0.15 eV/Å. A learned potential proposes how the ions follow a strain or a field, and directions in which it slides are pinned. That can leave one cell's modulus a fifth too high. The moduli are Voigt's averages, an upper bound. Neighbours are counted within 1.32 times the cation's usual distance to its three nearest anions, and their means are over the cations. The mean bond length averages each kind of bond's median. The formation energy is from the elements' crystals and molecules, whose runs had their own cutoff and k-meshes, with no correction. The electrons' responses are plain r²SCAN's. The spectrum is of independent electrons on a finer mesh, with the empty bands raised by HSE06's shift. Tauc's line is fitted where α is 30,000 to 200,000 per cm, and no gap is given where it ends well below the cells' lowest transitions. The index is at 633 nm, from ε∞ in a finite field, with that spectrum's dispersion.", "check_against_measurements": {"summary": "Against measurements on dense films and bulk glasses of oxides and oxynitrides, this method's mean error, and its root-mean-square error in a change, were: density 1% low and 5% (45 cases); Young's modulus 18% low and 21% (29 cases); index 1% high and 3% (34 cases); dielectric constant κ 3% low and 37% (76 cases); Tauc gap 13% low and 23% (31 cases, and 1 with no value). Over amorphous materials of all sorts, they were 1% high and 2% for 50 bond lengths, and 1% high and 13% for 53 coordination numbers. No formation energy or thermal conductivity was compared.", "properties": {"density": {"bar": "met", "least_change_taken_as_resolved": "12%"}, "Young's modulus": {"bar": "missed, with an error in a change of 21% (23% among films), against a bar of 11% and 64% for predicting no change", "least_change_taken_as_resolved": "26%"}, "refractive index": {"bar": "missed, with an error in a change of 4.1% among films, against a bar of 3.5% and 19% for predicting no change", "least_change_taken_as_resolved": "7%"}, "dielectric constant κ": {"bar": "missed, with an error in a change of 37% (45% among films), against a bar of 15% and 90% for predicting no change", "least_change_taken_as_resolved": "57%"}, "Tauc gap": {"bar": "missed, with an error in a change of 23%, against a bar of 9% and 39% for predicting no change", "least_change_taken_as_resolved": "26%"}, "mean bond length": {"bar": "missed, with an error in a change of 2.7% among films, against a bar of 2% and 22% for predicting no change", "least_change_taken_as_resolved": "4%"}, "mean coordination number": {"bar": "missed, with an error in a change of 13% (15% among films), against a bar of 10% and 69% for predicting no change", "least_change_taken_as_resolved": "17%"}}}, "known_limit": "In the comparison with measurements, five of nine films with much La or Zr had a calculated κ of 1.6 to 1.8 times the measured one, though two of LaLuO₃ had a third too little. So a rise in κ that comes from adding either may not be real.", "atoms_in_the_cell": {"Hf": 13, "O": 68, "Ta": 8, "Zr": 11}, "density_g_per_cm3": 7.586, "youngs_modulus_gpa": 141.39, "mean_coordination": 6.25, "mean_bond_length_angstrom": 2.087, "formation_energy_ev_per_atom": -3.498, "bulk_modulus_gpa": 129.984, "shear_modulus_gpa": 53.609, "failures": [], "structure_from_the_learned_potential": {"cubic_cell_side_angstrom": 10.889, "positions_angstrom": {"Hf": [[8.409, 0.637, 9.076], [0.62, 0.154, 2.873], [9.269, 8.247, 2.55], [10.723, 3.426, 1.613], [9.933, 9.145, 10.32], [7.647, 3.627, 10.424], [10.289, 7.146, 7.246], [0.249, 1.598, 6.757], [6.063, 9.117, 0.624], [7.617, 6.699, 5.065], [5.975, 4.007, 5.418], [7.02, 8.855, 7.697], [8.775, 2.399, 4.297]], "O": [[1.637, 4.498, 4.847], [10.876, 7.158, 3.508], [4.827, 9.442, 7.127], [10.506, 9.465, 3.848], [7.569, 2.799, 5.934], [0.924, 1.903, 2.136], [4.277, 5.234, 6.208], [3.882, 5.462, 10.476], [9.548, 7.698, 0.702], [5.095, 10.79, 10.651], [3.952, 8.406, 0.262], [8.351, 8.595, 4.51], [7.42, 9.331, 2.275], [9.82, 4.067, 3.485], [6.152, 5.485, 4.158], [2.548, 7.813, 3.68], [1.345, 0.006, 7.486], [9.384, 0.496, 7.019], [6.231, 7.067, 0.626], [2.041, 7.196, 1.105], [0.186, 7.945, 8.888], [6.644, 2.877, 3.712], [1.557, 3.707, 0.209], [3.98, 1.009, 7.674], [8.352, 7.493, 6.923], [0.969, 4.985, 2.345], [1.341, 5.903, 10.027], [8.722, 9.342, 8.656], [1.973, 4.256, 7.952], [7.356, 10.084, 6.064], [0.896, 6.759, 5.858], [4.402, 2.767, 5.231], [10.197, 5.205, 8.199], [7.164, 5.212, 6.511], [4.045, 5.415, 2.133], [8.321, 2.726, 8.577], [7.934, 1.632, 10.823], [9.165, 2.074, 2.262], [0.524, 2.316, 8.649], [3.87, 2.347, 2.117], [1.074, 9.508, 10.63], [7.298, 4.326, 1.35], [2.988, 9.747, 9.079], [2.614, 8.703, 6.149], [5.957, 0.739, 1.924], [2.97, 1.392, 10.38], [5.591, 2.85, 10.54], [4.978, 8.908, 2.558], [1.748, 10.386, 4.568], [5.889, 7.077, 7.637], [5.857, 7.92, 5.143], [9.967, 10.262, 1.635], [10.072, 3.177, 5.992], [6.832, 5.147, 9.414], [3.48, 7.14, 8.47], [7.962, 6.678, 2.979], [9.492, 5.746, 5.46], [9.865, 3.884, 10.669], [6.6, 0.064, 8.41], [10.522, 8.982, 6.206], [10.278, 0.28, 9.823], [10.317, 0.951, 4.692], [2.051, 1.86, 5.888], [5.942, 8.648, 9.493], [7.983, 0.365, 3.955], [4.749, 10.865, 4.632], [2.293, 10.189, 2.037], [7.884, 10.059, 10.845]], "Ta": [[0.131, 5.394, 4.221], [2.579, 5.321, 0.949], [0.666, 4.25, 9.368], [3.171, 8.577, 2.029], [4.548, 1.638, 0.487], [1.121, 8.452, 4.828], [9.192, 10.247, 5.417], [4.706, 10.553, 8.709]], "Zr": [[6.368, 9.583, 4.143], [8.116, 0.462, 1.613], [2.804, 3.776, 6.207], [8.685, 4.092, 7.164], [1.448, 0.337, 9.489], [6.248, 5.696, 2.126], [4.209, 7.319, 6.61], [5.053, 1.702, 3.561], [3.062, 10.769, 6.143], [5.39, 6.533, 9.586], [2.133, 7.885, 9.86]]}}, "structure_relaxed_by_dft": {"cubic_cell_side_angstrom": 10.865, "positions_angstrom": {"Hf": [[8.388, 0.639, 9.048], [0.619, 0.169, 2.859], [9.247, 8.224, 2.538], [10.678, 3.432, 1.631], [9.905, 9.112, 10.291], [7.631, 3.619, 10.394], [10.264, 7.126, 7.217], [0.243, 1.594, 6.74], [6.061, 9.087, 0.615], [7.603, 6.68, 5.054], [5.962, 4.002, 5.419], [6.989, 8.838, 7.672], [8.753, 2.398, 4.297]], "O": [[1.651, 4.468, 4.842], [10.853, 7.161, 3.521], [4.809, 9.425, 7.113], [10.474, 9.459, 3.831], [7.557, 2.792, 5.937], [0.941, 1.94, 2.187], [4.281, 5.211, 6.198], [3.884, 5.428, 10.459], [9.543, 7.656, 0.699], [5.083, 10.757, 10.639], [3.95, 8.367, 0.245], [8.339, 8.568, 4.504], [7.414, 9.307, 2.269], [9.785, 4.065, 3.491], [6.146, 5.468, 4.146], [2.549, 7.801, 3.67], [1.32, 10.862, 7.461], [9.357, 0.495, 7.007], [6.233, 7.048, 0.611], [2.032, 7.178, 1.104], [0.179, 7.914, 8.866], [6.641, 2.879, 3.709], [1.537, 3.693, 0.226], [3.946, 1.029, 7.665], [8.329, 7.483, 6.905], [0.953, 4.999, 2.357], [1.344, 5.881, 10.024], [8.695, 9.328, 8.626], [1.965, 4.237, 7.946], [7.326, 10.068, 6.042], [0.913, 6.73, 5.848], [4.402, 2.741, 5.233], [10.178, 5.199, 8.193], [7.144, 5.21, 6.507], [4.032, 5.435, 2.145], [8.319, 2.722, 8.562], [7.915, 1.627, 10.803], [9.164, 2.064, 2.267], [0.514, 2.301, 8.643], [3.878, 2.389, 2.099], [1.068, 9.478, 10.606], [7.29, 4.304, 1.352], [2.976, 9.726, 9.056], [2.605, 8.696, 6.132], [5.941, 0.745, 1.922], [2.97, 1.384, 10.351], [5.588, 2.838, 10.475], [4.98, 8.879, 2.54], [1.734, 10.374, 4.549], [5.87, 7.061, 7.609], [5.842, 7.9, 5.134], [9.952, 10.239, 1.616], [10.055, 3.174, 5.97], [6.826, 5.141, 9.377], [3.469, 7.121, 8.437], [7.954, 6.657, 2.969], [9.476, 5.74, 5.475], [9.831, 3.877, 10.656], [6.579, 0.075, 8.382], [10.51, 8.956, 6.189], [10.247, 0.272, 9.807], [10.298, 0.942, 4.691], [2.041, 1.848, 5.867], [5.923, 8.637, 9.467], [7.965, 0.364, 3.946], [4.728, 10.84, 4.615], [2.286, 10.171, 2.019], [7.869, 10.029, 10.817]], "Ta": [[0.155, 5.38, 4.225], [2.567, 5.303, 0.952], [0.645, 4.23, 9.359], [3.168, 8.551, 2.017], [4.549, 1.64, 0.48], [1.11, 8.441, 4.811], [9.17, 10.223, 5.406], [4.689, 10.541, 8.693]], "Zr": [[6.351, 9.568, 4.132], [8.109, 0.458, 1.605], [2.814, 3.753, 6.22], [8.668, 4.096, 7.146], [1.437, 0.333, 9.459], [6.237, 5.686, 2.12], [4.188, 7.303, 6.573], [5.04, 1.716, 3.549], [3.061, 10.757, 6.108], [5.372, 6.519, 9.557], [2.128, 7.862, 9.837]]}}, "run_times": ["melt and quench on the learned potential PET-MAD-S 1.6 (with VASP's single points, to correct its pressure), 6 runs (97 to 103 atoms): 5,312 to 8,362 s each on 4 vCPUs (AMD EPYC).", "r²SCAN+rVV10 relaxation in VASP, 6 runs (97 to 103 atoms): 232 to 1,437 s each on 16 vCPUs (AMD EPYC, Intel Xeon).", "r²SCAN response to a field in VASP, 4 runs (97 to 100 atoms): 1,029 to 2,185 s each on 16 vCPUs (AMD EPYC, Intel Xeon).", "r²SCAN+rVV10 force constants in VASP, 4 runs (97 to 100 atoms): 465 to 872 s each on 16 vCPUs (AMD EPYC, Intel Xeon).", "r²SCAN+rVV10 elastic constants in VASP, 6 runs (97 to 103 atoms): 553 to 1,453 s each on 16 vCPUs (AMD EPYC, Intel Xeon).", "HSE06 levels in VASP, 4 runs (97 to 100 atoms): 178 to 417 s each on 16 vCPUs (AMD EPYC).", "r²SCAN optical spectrum in VASP, 4 runs (97 to 100 atoms): 397 to 1,234 s each on 16 vCPUs (AMD EPYC)."]}